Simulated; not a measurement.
{"formula": "LaYIrO6", "space_group": "P-31c", "property": "magnetic ground state among collinear orders", "method": {"name": "r²SCAN", "program": "dft", "known_error": "On insulators without a U in our tests, it told rightly whether a magnet has a net moment or is an antiferromagnet in 124 of 135, missed measured ordered moments by 0.4 μB on average, and gave an order to 9 of 22 that really have none. Its competing phases and elements may have used one too. Put on one zero, their energies agreed within 0.13 meV per atom in nine of ten, but about one magnetic run in fifty ended in another state."}, "notes": ["The moments are spins alone, and a site's is that within a sphere whose radius is about 0.4 of its atom's shortest bond. That holds only a third to three quarters of a 4d or 5d ion's spin.", "The values with spin–orbit coupling rest on a further run, with no atom moved and the spins started along c. All the others leave it out.", "With spin–orbit coupling a gap in r²SCAN is usually too narrow, so it needn't be nearer the real one than the gap without.", "The magnetic orders were compared without spin–orbit coupling, which is strong on Ir, and can change which is lowest."], "caution": "Some of these results are doubtful; see the notes after them.", "values": {"magnetic_order": "antiferromagnetic", "kind_of_order_is_decided_in_this_method": true, "net_moment_μB_per_formula_unit": 0.0, "site_moments_μB": {"Ir": [1.16, -1.16], "O": [0.17, -0.17]}, "with_spin_orbit": {"sizes_of_spin_moments_μB": {"Ir": 1.09, "O": 0.16}}, "without_it_on_the_same_k_points": {"sizes_of_spin_moments_μB": {"Ir": 1.16, "O": 0.17}}, "list_of_orders": [{"order": "the ground state's order (spins opposed in 2/3 of the Ir–Ir pairs at 5.52 Å and 2/3 at 5.96 Å)", "energy_meV_per_magnetic_atom": -24}, {"order": "spins opposed in 2/3 of the Ir–Ir pairs at 5.52 Å and half at 5.96 Å", "energy_meV_per_magnetic_atom": -24}, {"order": "spins opposed in none of the Ir–Ir pairs at 5.52 Å and all at 5.96 Å", "energy_meV_per_magnetic_atom": -23}, {"order": "spins opposed in 2/3 of the Ir–Ir pairs at 5.52 Å and 1/3 at 5.96 Å", "energy_meV_per_magnetic_atom": -23}, {"order": "parallel spins", "energy_meV_per_magnetic_atom": 0}]}, "structure": {"cell": {"a": 5.516, "c": 10.064}, "sites": [["La", "2b", 0, 0, 0], ["Y", "2c", "1/3", "2/3", 0.25], ["Ir", "2d", "2/3", "1/3", 0.25], ["O", "12i", 0.0428, 0.3803, 0.6409]], "relaxed_in": "r²SCAN", "starting_structure": "a calculated one from the Alexandria database"}, "ground_state": {"method": "r²SCAN", "program": "dft", "energy_above_hull_meV_per_atom": 64}, "notes_on_the_results": {"notes": ["By their coarse meshes of k-points, the list's energies can be several meV off.", "Spins are opposed in 2/3 of the Ir–Ir pairs at 5.52 Å and in 2/3 at 5.96 Å. The spins form alternating (110) layers, 2.8 Å apart.", "This is the lowest state found from seven collinear starts. The list's distances and energies, per Ir, are from rougher runs with fewer k-points, on the structure relaxed from parallel spins. With the full k-points, and relaxed only where that promised a gain, this state lies 24 meV per Ir below parallel spins. Relaxing this order promised next to no gain, so its structure is the one to which the parallel start relaxed. The list leaves out further states, from −11.8 up.", "The ground state's band edges weren't searched for again with spin–orbit coupling, so its gap with that may be too wide.", "Without a U, the gap in r²SCAN of a compound with moments on an open d shell can be several times too narrow."]}}